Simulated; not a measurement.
{"formula": "Ca2TaWO6", "space_group": "P2_1/m", "property": "Bader charges", "method": {"name": "r²SCAN+U (U = 3 eV on W), with Bader's analysis of the density", "program": "our DFT code", "known_error": "In our tests on over 100 crystals, our DFT code's and VASP's mean charges of an element differed by 0.01 e in the median, and by about 0.3 e at most, in perchlorates, where our DFT code's match a calculation with all the electrons."}, "notes": ["A Bader charge is not an oxidation state: in a salt it's usually smaller, and in an alloy it also counts how the atoms share the space.", "Our own script averages the atoms' charges, and gives any maximum of the density on a bond between two like atoms of a non-metal or metalloid to those atoms.", "The values leave out spin–orbit coupling.", "The remaining notes are on the crystal's structure and ground state.", "The gap in r²SCAN+U may be too narrow, but a U on Mo or W can also open a gap in a crystal that is really a metal.", "The magnetic orders were compared without spin–orbit coupling, which is strong on W, and can change which is lowest.", "r²SCAN+U can choose the wrong magnetic order, or give one to a crystal that really has none."], "caution": "The crystal's structure or ground state is in some doubt; see the notes after the results.", "structure": {"cell": {"a": 5.49, "b": 7.862, "c": 5.686, "beta": 90.19}, "sites": [["Ca", "2e", 0.0101, 0.25, 0.5449], ["Ca", "2e", 0.4902, 0.25, 0.0602], ["Ta", "2a", 0, 0, 0], ["W", "2d", 0.5, 0, 0.5], ["O", "2e", 0.6103, 0.25, 0.4521], ["O", "2e", 0.9079, 0.25, 0.9661], ["O", "4f", 0.1888, 0.0502, 0.2867], ["O", "4f", 0.2916, 0.0475, 0.8093]], "relaxed_in": "r²SCAN+U (U = 3 eV on W)", "starting_structure": "a calculated one from the Materials Project"}, "values": {"mean_charges_e": {"Ca": 1.6, "Ta": 2.95, "W": 2.06, "O": -1.37}, "mean_basin_volumes_Å3": {"Ca": 11.6, "Ta": 9.0, "W": 12.9, "O": 13.0}}, "ground_state": {"method": "r²SCAN+U", "program": "our DFT code", "energy_above_hull_meV_per_atom": 86, "magnetic_order": "antiferromagnetic"}, "notes_on_the_results": {"notes": ["The remaining notes are on the crystal's structure and ground state.", "Another structure of this formula, one from the Materials Project in space group P2_1/c, lies 21 meV per atom below the crystal.", "The lowest calculated mixture of competing phases rests on the fitted energy of W, with which that metal's compounds are usually off by 0.1 eV for each of its atoms, and seldom by over 0.3. Alloys and other metal-rich compounds of W are left out in r²SCAN+U, and one of them might lower the mixture."]}, "run_times": {"this_property": ["Our DFT code, r²SCAN+U single point with Bader charges (40 atoms, 90 k-points, spin-polarised): 96 s on 16 vCPUs (AMD EPYC)."]}}